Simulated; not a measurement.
{"property": "binding of a point defect to a dislocation", "host": "Si", "host_structure": "diamond-cubic", "dislocation": "Frank partial of vacancy type", "burgers_vector": "1/3⟨111⟩, 3.14 Å long", "line": "⟨110⟩", "fault_plane": "{111}", "form": "5/7 ring, with every atom fourfold (rings as seen along the line), which in r²SCAN lies 0.07 eV/Å above the lowest form found", "defect": "interstitial Be", "series": ["Interstitials at the Frank partial of vacancy type in Si, by defect", "Interstitial Be at the dislocations of Si, by dislocation", "Interstitial Be at the Frank partial of vacancy type in diamond-cubic elements, by host"], "definition": "The defect's energy in the perfect crystal less that at its best place found at the core, each over the same cell without it, so that a positive value means attraction. The defect is defined by the atoms added and removed, and may take any shape. The main value has the Fermi level at the middle of each method's own gap, and on each side the charge that HSE06 makes stable there, among those found. The cores' own bands keep their filling.", "cell": "A periodic cell of 616 atoms, 15.4 Å long along the line, has two straight dislocations of opposite sign, joined by a ribbon of intrinsic stacking fault. Each lies 16 Å from the nearest other, and the cell was strained to cancel its mean stress, except along the line. One dislocation takes the defect.", "method": "Plane-wave PAW DFT in our DFT code, at 0 K, with no vibrations or spin–orbit coupling. Every run has a cutoff of 330 eV (the middle of its fade, and below the program's default for many elements) and Gaussian smearing of 0.01 eV. r²SCAN relaxed the structures, at its own lattice. The values in HSE06 and a dielectric-dependent r²SCAN hybrid (8.5% exact exchange, which is 1/ε∞ in r²SCAN) are single points on those. Each supercell's energy follows our DFT code's search for lower electronic states, magnetic ones included. The reference is a perfect supercell of 576 atoms with the same length along the line. Forces are under 0.02 eV/Å, at the k-point (¼, ¼, ¼). Charged cells have Kumagai and Oba's correction, with r²SCAN's static permittivity (a mean of 11.7), and the two cells are aligned by the potential at the atoms farthest from the cores. A charge counts only where our own test finds its carriers bound to the defect, and not spread through the cell or along a core. A carrier that only a hybrid's own relaxation would trap is missed.", "search": "At the core the learned potential PET-MAD made 96 relaxations, from unlike hollows and other places and from random leaps. At each charge of the main search another learned potential relaxed 76 starts. In 88 more in all, the interstitial had changed places with a near atom. DFT relaxed 21 structures: the lowest of those, and at other charges its own lowest. The perfect crystal was searched likewise, with 10 in DFT.", "known_errors": "This kind of calculation missed its small check against measurements. In Si, r²SCAN binds neutral O 44% and neutral B 90% more strongly than measured, and neutral Au 53% more weakly, though measurements average over sites. A weaker check of sites, mostly against images of nitride alloys, passed with 9 of 10: in eight cases in GaN, AlN and diamond (four from one experiment) r²SCAN puts the solute on the observed side of the core, as its size alone would, and in GaN it picks the dislocation that gathers more Al, but not the one that gathers more Mg. Binding energies in other hosts, and the charge levels, are unchecked. In 15 repeats, a cell with 1.8 times the atoms changed r²SCAN's binding by 0.025 eV (3%) on average, and by up to 0.08 eV (20%) for a charged dopant in GaAs. In 5, a longer line changed it by 0.016 eV (1%) on average. In 29 random cases, two searches from different seeds, one twice as wide and neither with exchanges of atoms, gave main values within 0.05 eV in 25. For a vacancy and an interstitial in SiC they differed by 0.6 and 0.7 eV (19 and 66%). In 6 cases the energy at some charge differed by over 0.1 eV, so the other charges and the levels are less sure. On 67 bindings in 14 semiconductors, r²SCAN in VASP differed by 0.024 eV (2%) on average, and at most by 0.18 eV (43%), for Cu in InP. That leaves out five in which VASP ended in another spin state, and those in which it gave no value. In 58 tests of r²SCAN, PBEsol and RPBE on small cells, these settings gave forces within 0.5% of those at 600 eV with the default cores.", "charge": {"at_the_core": 0, "in_the_perfect_crystal": 1}, "binding_energy_eV": {"r²SCAN": 1.17, "HSE06": 1.21, "dielectric-dependent r²SCAN hybrid": 1.17}, "agreement": "All find attraction. They span 0.04 eV, or 3% of their mean size.", "by_charge": {"+2": {"r²SCAN at the core": "10 Si at 2.34–2.82 Å, 0.0 μB", "r²SCAN in the perfect crystal": "10 Si at 2.40–2.76 Å, 0.0 μB", "binding_eV": {"r²SCAN": 0.81, "HSE06": 0.83}}, "+1": {"r²SCAN at the core": "4 Si at 2.17–2.33 Å, 1.0 μB", "r²SCAN in the perfect crystal": "6 Si at 2.29–2.30 Å, 1.0 μB", "binding_eV": {"r²SCAN": 0.79, "HSE06": 0.72}}, "0": {"r²SCAN at the core": "5 Si at 2.13–2.61 Å, 0.0 μB", "r²SCAN in the perfect crystal": "10 Si at 2.39–2.74 Å, 0.0 μB", "binding_eV": {"r²SCAN": 1.33, "HSE06": 1.52}}, "−2": {"r²SCAN at the core": "not calculated", "r²SCAN in the perfect crystal": "leaves electrons in a band"}}, "charge_levels": {"about": "Transitions between the charges that count, in eV above the perfect crystal's valence edge, so with no shallow, hydrogen-like ones. HSE06 has only the charges that r²SCAN makes stable, or nearly so, in or near its gap, at the core or in the crystal. The core's are given only within the window in which the clean core stays neutral, as judged by the clean array's bands and by opening a bond to trap two carriers.", "r²SCAN": {"crystal's_gap": 0.77, "in_the_perfect_crystal": {"+2/+1": 0.14, "+1/0": 0.55}, "window": [0.15, 0.54], "at_the_core": "none found", "binding_eV_with_the_Fermi_level_at_the_window's_ends": [0.93, 1.32]}, "HSE06": {"crystal's_gap": 1.15, "in_the_perfect_crystal": {"+2/+1": 0.42, "+1/0": 0.89}, "window": [0.17, 0.92], "at_the_core": {"+2/0": 0.31}, "binding_eV_with_the_Fermi_level_at_the_window's_ends": [0.83, 1.52]}}, "by_place": {"about": "r²SCAN's binding at each unlike place that it relaxed, with the charge +2 there and in the perfect crystal. It leaves out 3 where the defect didn't hold that charge or the other dislocation changed, which may be lower.", "columns": ["x from the core's middle (Å)", "y", "the clean site's volume (% over the crystal's)", "nearest atoms", "binding (eV)"], "rows": [[-4.1, -0.6, -8.0, "10 Si at 2.34–2.82 Å", 0.81], [-1.8, 1.8, -5.7, "8 Si at 2.30–2.67 Å", 0.67], [2.9, -2.0, 4.9, "7 Si at 2.27–2.62 Å", 0.49], [0.2, 2.2, -0.2, "8 Si at 2.30–2.84 Å", 0.47], [0.8, 0.4, 1.4, "5 Si at 2.12–2.38 Å", 0.45], [1.5, 1.3, 5.0, "8 Si at 2.38–2.91 Å", 0.38]]}, "structures_in_r²SCAN": {"about": "Of the main states. Atoms are given in Å from the guest, with z along the line, and at the core y normal to {111}. The crystal's nearest neighbours are 2.36 Å apart. An interstitial's clean site is the six nearest atoms of the clean cell. A Löwdin charge depends on its basis, and suits only a comparison of the two places.", "clean_core": {"period_ang": 3.85, "in_7.70_ang_of_line": {"rings_of_3_4_5_or_7_atoms": {"5": 4, "7": 6}, "atoms_without_their_four_usual_neighbours": {}}, "shortest_and_longest_bonds_ang": {"Si–Si": [2.26, 2.56]}, "least_and_greatest_bond_angle_deg": [85, 134]}, "at_the_core": {"ang_from_the_core's_middle": 0.7, "side": "level with its middle", "clean_site's_Voronoi_volume_percent_over_the_crystal's": -0.8, "electron's_potential_energy_at_the_clean_site_over_the_far_atoms'_eV": 0.03, "nearest_atoms": "5 Si at 2.13–2.61 Å", "host_atoms_that_moved_over_0.3_bonds": 2, "Lowdin_charge_e": 1.34, "moment_added_to_the_cell_muB": 0.0, "atoms": ["Be 0.00 0.00 0.00", "Si 1.71 -0.69 1.07", "Si -1.67 -1.20 -0.70", "Si 0.92 2.02 -0.69", "Si -0.42 1.87 1.45", "Si 2.38 0.18 -1.05", "Si -2.91 -0.68 1.22", "Si -0.73 2.05 -2.41", "Si -2.79 1.59 1.29", "Si -0.17 0.61 3.54", "Si 1.67 -3.03 1.09", "Si 1.64 -0.50 -3.21", "Si -1.79 -1.10 3.21", "Si -1.64 -3.50 -0.75", "Si -3.01 -0.67 -2.51", "Si 2.82 0.70 2.71", "Si -3.00 1.61 -2.40", "Si -0.27 0.57 -4.15"]}, "in_the_perfect_crystal": {"nearest_atoms": "6 Si at 2.29–2.30 Å", "host_atoms_that_moved_over_0.3_bonds": 0, "Lowdin_charge_e": 1.52, "moment_added_to_the_cell_muB": 1.0, "guest's_Hirshfeld_moment_muB": 0.21, "charge_correction_eV": 0.07, "atoms": ["Be 0.00 0.00 0.00", "Si -1.17 1.97 0.00", "Si -0.04 -1.21 -1.95", "Si -0.04 -1.21 1.95", "Si 1.18 -1.97 0.00", "Si 0.05 1.21 -1.95", "Si 0.05 1.21 1.95", "Si -3.35 -1.18 0.00", "Si 3.36 1.19 0.00", "Si -3.38 1.17 0.00", "Si -2.26 -1.98 -1.93", "Si -2.27 -1.98 1.93", "Si 2.27 1.99 1.93", "Si 2.27 1.99 -1.93", "Si 3.39 -1.17 0.00"]}}, "run_times": ["r²SCAN relaxation of the host alone in the dipole's cell, with a search for lower electronic states, in our DFT code (616 atoms): 462 s on 32 vCPUs (AMD EPYC).", "a search of a defect's sites and shapes, with the learned potential PET-MAD, 2 runs (576 to 616 atoms): 222 to 663 s each on 16 vCPUs (AMD EPYC, Intel Xeon).", "r²SCAN relaxation of the defect in the dipole's cell, with a search for lower electronic states, in our DFT code, 21 runs (617 atoms): 28 to 134 s each on one H100.", "relaxations with a learned potential, and not DFT, 13 runs (577 to 617 atoms): 4 to 19 s each on one shared H100.", "r²SCAN relaxation of the host after the guest has left, in the dipole's cell, with a search for lower electronic states, in our DFT code, 2 runs (616 atoms): 31 to 32 s each on one H100.", "HSE06 single point of the defect in the dipole's cell, with a search for lower electronic states, in our DFT code, 3 runs (617 atoms): 51 to 59 s each on one H100.", "HSE06 single point of the host alone in the dipole's cell, with a search for lower electronic states, in our DFT code (616 atoms): 51 s on one H200.", "r²SCAN relaxation of carriers that the clean core traps, in the dipole's cell, with a search for lower electronic states, in our DFT code, 2 runs (616 atoms): 401 to 707 s each on 32 vCPUs (AMD EPYC).", "dielectric-dependent r²SCAN hybrid single point of the defect in the dipole's cell, with a search for lower electronic states, in our DFT code (617 atoms): 69 s on one H100.", "dielectric-dependent r²SCAN hybrid single point of the host alone in the dipole's cell, with a search for lower electronic states, in our DFT code (616 atoms): 67 s on one H200.", "r²SCAN relaxation of the host alone in the perfect supercell, with a search for lower electronic states, in our DFT code (576 atoms): 321 s on 32 vCPUs (AMD EPYC).", "r²SCAN relaxation of the defect in the perfect supercell, with a search for lower electronic states, in our DFT code, 10 runs (577 atoms): 25 to 111 s each on one H100.", "HSE06 single point of the defect in the perfect supercell, with a search for lower electronic states, in our DFT code, 3 runs (577 atoms): 46 to 51 s each on one H100.", "HSE06 single point of the host alone in the perfect supercell, with a search for lower electronic states, in our DFT code (576 atoms): 47 s on one H100.", "dielectric-dependent r²SCAN hybrid single point of the defect in the perfect supercell, with a search for lower electronic states, in our DFT code (577 atoms): 67 s on one H100.", "dielectric-dependent r²SCAN hybrid single point of the host alone in the perfect supercell, with a search for lower electronic states, in our DFT code (576 atoms): 56 s on one H200."]}